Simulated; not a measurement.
{"formula": "BaScPuO6", "space_group": "P-31c", "property": "Bader charges", "method": {"name": "r²SCAN+U (U = 1 eV on Pu), with Bader's analysis of the density", "program": "our DFT code", "known_error": "In our tests on over 100 crystals, our DFT code's and VASP's mean charges of an element differed by 0.01 e in the median, and by about 0.3 e at most, in perchlorates, where our DFT code's match a calculation with all the electrons."}, "notes": ["A Bader charge is not an oxidation state: in a salt it's usually smaller, and in an alloy it also counts how the atoms share the space.", "Our own script averages the atoms' charges, and gives any maximum of the density on a bond between two like atoms of a non-metal or metalloid to those atoms.", "The values leave out spin–orbit coupling.", "The remaining notes are on the crystal's structure and ground state.", "With spin–orbit coupling a gap in r²SCAN+U is usually too narrow, so it needn't be nearer the real one than the gap without.", "r²SCAN+U can choose the wrong magnetic order, or give one to a crystal that really has none."], "caution": "The crystal's structure or ground state is in some doubt; see the notes after the results.", "values": {"mean_charges_e": {"Ba": 1.7, "Sc": 2.08, "Pu": 2.74, "O": -1.09}, "mean_basin_volumes_Å3": {"Ba": 26.2, "Sc": 8.6, "Pu": 13.2, "O": 16.9}}, "structure": {"cell": {"a": 5.538, "c": 11.261}, "sites": [["Ba", "2b", 0, 0, 0], ["Sc", "2c", "1/3", "2/3", 0.25], ["Pu", "2d", "2/3", "1/3", 0.25], ["O", "12i", 0.015, 0.3843, 0.6526]], "relaxed_in": "r²SCAN+U (U = 1 eV on Pu)", "starting_structure": "a calculated one from the Alexandria database"}, "ground_state": {"method": "r²SCAN+U", "program": "our DFT code", "energy_above_hull_meV_per_atom": 76, "magnetic_order": "ferromagnetic", "kind_of_order_is_decided_in_this_method": false}, "notes_on_the_results": {"notes": ["The remaining notes are on the crystal's structure and ground state.", "The ground state's moments on plutonium are the spins alone, without the orbital moments that spin–orbit coupling brings. The real moments on plutonium, and their order, may be quite different, or they may vanish.", "The magnetic order is undecided, since the lowest states are too close to rank with confidence.", "The gap depends on the order: in r²SCAN+U and on the same k-points, another state, with opposed spins and no net moment, has a gap that is 0.06 eV wider."]}, "run_times": {"this_property": ["Our DFT code, r²SCAN+U single point with Bader charges (18 atoms, 196 k-points, spin-polarised): 43 s on 16 vCPUs (Intel Xeon)."]}}